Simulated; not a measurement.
{"formula": "C14H10CoN8O2", "space_group": "C2/m", "property": "relaxed structure and formation energy", "method": {"name": "r²SCAN+rVV10", "program": "dft", "known_error": "On molecular and organic crystals with hydrogen in our tests, none with a Hubbard U, it put 14 formation energies 0.1 eV per atom below their measured enthalpies, and made volumes 5% too small, on average. Its competing phases and elements may have used one too. Put on one zero, their energies agreed within 0.13 meV per atom in nine of ten, but about one magnetic run in fifty ended in another state."}, "notes": ["The hull is built from a list of measured and predicted phases of these elements, in the same method. Most of those were relaxed by a learned potential and then loosely by DFT, which in a few left the potential's cell as it was.", "In our tests the cohesive energies of 22 transition metals missed by 0.4 eV per atom on average, and a compound carries its elements' errors in proportion.", "The formation energy leaves out zero-point energy, which matters with so much hydrogen.", "An organic compound can lie far above the hull and still keep, since its bonds change only over high barriers.", "The groups are judged by their atoms' distances, and leave out bonds to metals.", "A label such as C1 counts that element's sites, in the structure's order.", "The formation energy is relative to ferromagnetic fcc Co (lower in r²SCAN+rVV10 than its usual form), graphite, O₂ molecules, N₂ molecules and H₂ molecules.", "Our list of phases has no other structure of this formula, so none was compared.", "Its gap is called direct or indirect in the zone of the magnetic cell, which is twice as large as the crystal's primitive cell and folds its bands.", "Without a U, the gap in r²SCAN+rVV10 of a compound with moments on an open d shell can be several times too narrow.", "r²SCAN+rVV10 can choose the wrong magnetic order, or give one to a crystal that really has none."], "structure": {"cell": {"a": 17.162, "b": 7.239, "c": 6.576, "beta": 108.84}, "sites": [["Co", "2a", 0, 0, 0], ["C", "4i", 0.1392, 0, 0.5126], ["C", "4i", 0.1899, 0, 0.7241], ["C", "4i", 0.2552, 0, 0.3954], ["C", "4i", 0.2749, 0, 0.7725], ["C", "4i", 0.3073, 0, 0.6041], ["C", "8j", 0.0428, 0.3457, 0.7637], ["O", "4i", 0.1266, 0, 0.1482], ["N", "4i", 0.1722, 0, 0.3513], ["N", "4i", 0.4274, 0, 0.2792], ["N", "8j", 0.0195, 0.2012, 0.7977], ["H", "4i", 0.0729, 0, 0.4629], ["H", "4i", 0.1615, 0, 0.8494], ["H", "4i", 0.2755, 0, 0.2563], ["H", "4i", 0.3152, 0, 0.9375], ["H", "4i", 0.373, 0, 0.631]], "relaxed_in": "r²SCAN+rVV10", "before_relaxation": {"source": "a measured one from the Crystallography Open Database", "space_group": "C2/m", "cell": {"a": 17.329, "b": 7.318, "c": 6.679, "beta": 109.1}, "sites": [["Co", "2a", 0, 0, 0], ["C", "4i", 0.1395, 0, 0.5094], ["C", "4i", 0.19, 0, 0.716], ["C", "4i", 0.2524, 0, 0.3905], ["C", "4i", 0.2733, 0, 0.7607], ["C", "4i", 0.3039, 0, 0.5938], ["C", "8j", 0.0434, 0.3472, 0.7687], ["O", "4i", 0.1255, 0, 0.1488], ["N", "4i", 0.1713, 0, 0.3502], ["N", "4i", 0.4256, 0, 0.2719], ["N", "8j", 0.0206, 0.2062, 0.8], ["H", "4i", 0.0832, 0, 0.479], ["H", "4i", 0.168, 0, 0.8257], ["H", "4i", 0.2735, 0, 0.279], ["H", "4i", 0.3083, 0, 0.9001], ["H", "4i", 0.3601, 0, 0.6208]]}}, "values": {"formation_energy_eV_per_atom": 0.066, "energy_above_hull_meV_per_atom": 367, "cohesive_energy_eV_per_atom": 5.09, "band_gap_eV": 1.59, "gap_is_direct": true, "least_direct_gap_eV": 1.59, "density_g_per_cm3": 1.64, "volume_Å3_per_atom": 11.05, "magnetic_order": "antiferromagnetic", "kind_of_order_is_decided_in_this_method": true, "net_moment_μB_per_formula_unit": 0.0, "covalent_groups_of_non_metals_per_formula_unit": {"C5H5NO": 2, "C2N3": 2}, "dimensions_of_bonding": 1, "is_polar": false, "nearest_neighbours_Å": {"C–H": 1.08, "C–N": 1.17, "O–N": 1.31, "Co–N": 2.07}, "neighbours": {"Co": "4 N at 2.07 Å and 2 O at 2.08 Å [CoN₄O₂ octahedron, angles 87 to 93°]", "C1 and C3": "1 H at 1.08 Å, 1 N at 1.35 to 1.36 Å and 1 C at 1.38 Å (N–C–C 120 to 121°)", "C2, C4 and C5": "1 H at 1.08 Å and 2 C at 1.38 to 1.39 Å (C–C–C 119 to 120°)", "C6": "2 N at 1.17 and 1.30 Å (176° apart)", "O": "1 N at 1.31 Å and 1 Co at 2.08 Å (N–O–Co 132°)", "N1": "1 O at 1.31 Å and 2 C at 1.35 and 1.36 Å", "N2": "2 C at 1.30 Å (119° apart)", "N3": "1 C at 1.17 Å and 1 Co at 2.07 Å (C–N–Co 153°)", "H1, H2, H3, H4 and H5": "1 C at 1.08 Å"}, "lowest_mixture_of_other_formulas": [{"formula": "C3H6N6", "space_group": "P2_1/c", "share_of_atoms": 0.5, "formation_energy_eV_per_atom": -0.23}, {"formula": "C", "share_of_atoms": 0.286}, {"formula": "NH4CH2O2N", "space_group": "Ibam", "share_of_atoms": 0.157, "formation_energy_eV_per_atom": -0.731, "structure_is_from": "the Materials Project"}, {"formula": "Co3O4", "space_group": "Fd-3m", "share_of_atoms": 0.05, "formation_energy_eV_per_atom": -1.409, "structure_is_from": "the Materials Project"}, {"formula": "Co", "share_of_atoms": 0.007}], "energy_above_that_mixture_meV_per_atom": 367}, "measured": ["Measured at an unlisted temperature: a = 17.329 Å, b = 7.318 Å, c = 6.679 Å and β = 109.10° (New J.Chem.(Nouv.J.Chim.), 2004; COD 7050323). The relaxed volume is 3.4% smaller. In the measured cell, the relaxed fractional coordinates put every atom but H within 0.08 Å of its measured place, and every H within 0.24 Å. A measured place of H is often rough, above all where it was found with X-rays, which hardly see H and put it too near the atom that it is bonded to.", "Measured: volume 11.43 Å³/atom (293 K, diffraction)."], "notes_on_the_results": {"notes": ["DFT reaches this structure both by itself and after a learned potential has taken the relaxation's first steps. No distortion of lower symmetry was looked for, except any that an order of spins or orbitals brings, so the crystal may be unstable against one.", "The strongest bonds, judged by their lengths, form chains, and the shortest contact between those is O–H at 2.23 Å. Between atoms other than H it is N–N at 3.16 Å."]}, "run_times": {"relaxation_and_ground_state": ["The learned potential PET-OMat, first guess at the structure, which DFT may not use (35 atoms): 14 s on 4 vCPUs (AMD EPYC).", "r²SCAN+rVV10 single point, 12 runs: from 5 s (35 atoms, 30 k-points, light settings) to 20 s (70 atoms, 16 k-points, spin-polarised, light settings) on 16 vCPUs (AMD EPYC), summing to 2.6 min.", "r²SCAN+rVV10 relaxation, 5 runs (spin-polarised): from 16 s (35 atoms, 16 k-points, 7 steps) to 85 s (70 atoms, 64 k-points, 2 steps) on 16 vCPUs (AMD EPYC), summing to 3.0 min.", "r²SCAN+rVV10 single point with band energies, 2 runs (70 atoms, 64 k-points, spin-polarised): 96 s (bands at 67 k-points) and 2.0 min (bands at 94 k-points) on 16 vCPUs (AMD EPYC).", "Together these used 2.5 vCPU-hours."]}}